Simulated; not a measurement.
{"formula": "TiTe4", "space_group": "P4/mcc", "property": "surface energy and work function", "of": {"face": "(0 0 1)", "termination": "half a plane of Te, with Ti at 1.75 Å beneath it as cut"}, "method": {"name": "r²SCAN+rVV10 on a slab", "program": "dft", "known_error": "In our r²SCAN tests, work functions were 0.2 eV too low on average and up to 0.7 (37 faces of 16 crystals), and five elements' mean surface energies within 21% of measurement; compounds' are untested."}, "notes": ["The surface stress is rough: in our test on one face of a metal, it went from 0.8 to 1.9 N/m with the mesh and the thickness.", "The cut leaves half of one plane on each side, and a face that ends in a whole plane can have very different values.", "The cut breaks 9.6 Ti–Te (2.88 Å), 4.8 Te–Te (2.91 Å) and 2.4 Ti–Ti (3.50 Å) bonds per nm², besides 4.8 Te–Te (3.24 Å) contacts, for the two new faces together.", "The slab is bare and stoichiometric. A learned potential (PET-OMat) chose its cut and starting positions, from which r²SCAN+rVV10 relaxed it. A reconstruction may have been missed, and no other thickness was tried.", "The values leave out spin–orbit coupling."], "caution": "Some of these results are doubtful; see the notes after them.", "values": {"surface_energy_J_per_m2": 0.53, "work_function_eV": 5.43, "tensile_surface_stress_averaged_over_directions_N_per_m": 0.0, "outer_atoms_move_out_from_slab_middle_A": {"Te": 0.26}}, "structure": {"cell": {"a": 6.469, "c": 6.994}, "sites": [["Ti", "2a", 0, 0, 0.25], ["Te", "8m", 0.1408, 0.3251, 0]], "relaxed_in": "r²SCAN+rVV10", "starting_structure": "a calculated one, made by putting other elements into a structure from the Materials Project or the Crystallography Open Database and relaxing it with the learned potential PET-OMat", "slab": {"atoms": 20, "thickness_A": 14.0, "surface_cell": {"a": 6.47, "b": 6.47, "gamma": 90.0}}}, "ground_state": {"method": "r²SCAN+rVV10", "program": "dft", "energy_above_hull_meV_per_atom": 24, "magnetic_order": "none"}, "notes_on_the_results": {"notes": ["Relaxing moves Te atoms by up to 1.7 Å, so the values are of a face that has rearranged, and may no longer end as it was cut."]}, "run_times": {"this_property": ["The learned potential PET-OMat, first guess at the structure, which DFT may not use (10 atoms): 7 s on 4 vCPUs (Intel Xeon).", "The learned potential PET-OMat, screening and relaxations of candidate slabs, 3 runs (at most 112 atoms): from 46 s (1 face) to 4.2 min (13 faces) on 16 vCPUs (AMD EPYC), summing to 5.8 min.", "r²SCAN+rVV10 relaxation in a fixed cell (30 atoms, 24 k-points, cell with vacuum, 6 steps): 46 s on 16 vCPUs (AMD EPYC).", "r²SCAN+rVV10 single point, 3 runs: from 49 s (10 atoms, 720 k-points) to 2.5 min (10 atoms, 792 k-points) on 4 vCPUs, summing to 5.4 min.", "r²SCAN+rVV10 relaxation in a fixed cell, 2 runs (20 atoms, 36 k-points, cell with vacuum): 27 s (6 steps) and 61 s (7 steps) on 16 vCPUs (AMD EPYC).", "r²SCAN+rVV10 single point, 3 runs: from 12 s (10 atoms, 810 k-points) to 42 s (20 atoms, 81 k-points, cell with vacuum) on 16 vCPUs (AMD EPYC), summing to 78 s.", "Together these used 2.9 vCPU-hours.", "These runs were for 3 cuts of its faces together."]}}